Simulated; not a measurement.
{"formula": "Mg2ZnAl", "space_group": "Amm2", "property": "orbital make-up of the electronic states", "method": {"name": "r²SCAN, with Löwdin's projections of the states", "program": "our DFT code", "known_error": "In our tests on 61 crystals, our DFT code and VASP agreed within 0.05 eV on a centre and 1 point on a share nine times in ten, but another choice of orbitals often changes a share by 10 to 60% of itself, and typically moves a centre by 0.1 eV, or by 0.3 for an early metal's d and 0.7 for a metal's p."}, "notes": ["Our DFT code projects the states on free atoms' orbitals, made orthogonal by Löwdin's method, and our own script averages over energy, so counts and shares are approximate.", "A shell's centre is the mean energy of the middle 80% of its filled states, over all its element's atoms, and its marks are the means around their 10% and 90% points. Its count includes its share of the bonds, so a formally empty shell has one too.", "In our tests against measurement (in arXiv:1505.05245 and arXiv:2007.11150), r²SCAN put the d states of Zn and Cd 1.6 to 3.2 eV too high.", "Energies are from the Fermi level, and states are counted down to −17 eV. A shell may have gaps between its marks, so its centre is a mean and needn't be a level. Weight in a distant band can pull a mark far out, and the centre too.", "Densities of states are of both spins, and are converged to about 5%, except beside narrow peaks and in dips. Those at the Fermi level are averaged over about 0.1 eV, so beside a steep edge they take in its tail."], "caution": "Some of these results are doubtful; see the notes after them.", "structure": {"cell": {"a": 4.353, "b": 3.196, "c": 10.716}, "sites": [["Mg", "2a", 0, 0, 0], ["Mg", "2b", 0.5, 0, 0.3332], ["Zn", "2a", 0, 0, 0.7367], ["Al", "2b", 0.5, 0, 0.603]], "relaxed_in": "r²SCAN", "starting_structure": "a calculated one from the Alexandria database"}, "values": {"filled_shells": {"Zn 3d": {"electrons_per_atom": 10.0, "centre_eV": -7.75, "lower_mark_eV": -7.9, "upper_mark_eV": -7.6}, "Al 3p": {"electrons_per_atom": 3.4, "centre_eV": -3.06, "lower_mark_eV": -6.6, "upper_mark_eV": -0.7}}, "states_at_the_fermi_level_per_eV_per_atom": 0.33, "mean_states_per_eV_per_atom_in_ranges_from_the_fermi_level": {"−1.5 to 0 eV": 0.32, "−0.3 to 0 eV": 0.32, "0 to 0.3 eV": 0.34, "0 to 1.5 eV": 0.35}, "shares_at_the_fermi_level_percent": {"Al 3p": 33, "Zn 3d": 1, "the rest": 66}, "states_at_the_fermi_level_per_eV_per_atom_of_its_element": {"Zn 3d": 0.008, "Al 3p": 0.44}}, "ground_state": {"method": "r²SCAN", "program": "our DFT code", "energy_above_hull_meV_per_atom": 43, "magnetic_order": "none"}, "notes_on_the_results": {"notes": ["Within 1.5 eV of the Fermi level the density of states, per eV and atom and averaged over about 0.1 eV, is highest (0.39) at +1.45 eV. Within 1.5 eV of the Fermi level it is lowest (0.29) at −0.85 eV.", "The rest of the states lies in shells that aren't named, such as most elements' outer s, or in no orbital, as between the atoms. At the Fermi level it is so large that the named shells are a poor description. Most metals' empty p shells aren't projected on, so their neighbours' counts and shares take in part of that weight."]}, "run_times": {"this_property": ["Our DFT code, r²SCAN single point with density of states (4 atoms, 1,152 k-points, 6,615-point k-mesh for the density of states): 19 s on 16 vCPUs (AMD EPYC)."]}}